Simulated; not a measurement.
{"formula": "TlSe", "space_group": "I4/mcm", "property": "the band gap as a Kohn–Sham gap plus an explicit derivative discontinuity", "method": {"name": "the GLLB-SC potential, starting from the crystal as relaxed in r²SCAN+rVV10", "program": "GPAW 26.7.0", "run_in": "GLLB-SC", "in_general": "Kuisma and colleagues' potential (2010) models exact exchange, and jumps when an electron is added. It runs self-consistently on the ground state's structure, in any antiferromagnetic order, without spin–orbit coupling. Against measured gaps (Tran and Blaha's list, 2017), at measured cells, ours err by 0.35 eV without bias for 29 common s–p semiconductors. They average 0.8 eV too high for 19 wide-gap insulators, and 0.9 too low for four copper(I) compounds. GPAW gives the levels and the discontinuity, and our own scripts find the band edges. Any check in JDFTx uses pseudopotentials from an atomic solver of our own, since it can't read GPAW's files."}, "structure": {"cell": {"a": 8.023, "c": 7.027}, "sites": [["Tl", "4a", 0, 0, 0.25], ["Tl", "4b", 0, 0.5, 0.25], ["Se", "8h", 0.1802, 0.6802, 0]], "relaxed_in": "r²SCAN+rVV10", "starting_structure": "a measured one from the Crystallography Open Database"}, "values": {"band_gap_in_GLLB-SC_in_eV": 0.28, "excess_of_the_least_direct_gap_over_the_band_gap_in_GLLB-SC_in_eV": 0.68}, "notes_on_the_results": {"notes": ["Band gap in GLLB-SC, by GPAW, on the structure that r²SCAN+rVV10 gave: 0.28 eV, indirect, from the zone-boundary point k = (1, 0, 0) to a point near k = (0.5, 0.5, 0.26). The least direct gap is 0.96 eV, at a point near k = (0, 0, 0.85). Here k is in the reciprocal axes of the conventional cell.", "The Kohn–Sham levels lie 0.20 eV apart, and the derivative discontinuity raises the empty ones by 0.08 eV.", "Band gap in r²SCAN+rVV10 itself, by our DFT code in the ground state: 0.14 eV, indirect, from the zone-boundary point k = (1, 0, 0) to a point near k = (0.5, 0.5, 0.26)."]}, "run_times": {"this_calculation": ["GPAW, GLLB-SC ground state and band-edge search (8 atoms, 5×5×5 k-mesh): 99 s on 16 vCPUs (AMD EPYC)."]}}